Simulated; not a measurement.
{"series": "A free film of ZrO2 with faces that come from the fluorite cube's {110}, 4 layers of cations thick, at its crystal's own lattice, bare", "what_changes": "the phase and its face", "about": "These values are gathered from the members' own records, and the series may have further members that aren't given here. A pair of members is compared in the methods that have both. The methods disagree on it if two put it in opposite orders, each by more than any stated margin, and it's otherwise too close to tell if one is within that margin. Signs are counted likewise. A percentage is null where the mean size is within the margin. Agreement between methods doesn't show that they're right.", "quantities": [{"quantity": "the mean surface energy of its two faces, in J/m²", "methods_and_checks": ["Single points, in VASP unless another code is named, on r²SCAN+rVV10 structures that the learned potential PET-MAD searched, at 0 K with static nuclei. One-shot HSE06 is HSE06's energy and levels on r²SCAN+rVV10's orbitals, without self-consistency. r²SCAN+rVV10's bare surface energies, as means over Wulff shapes, against 17 measured on oxides, nearly all by calorimetry on powders: 28% off on average (our mark is 25%), and 7 are too large in size; the changes between them are 79% off (mark 50%), and 37 of 49 go the right way. This missed our marks. The measurements disagree too: monoclinic ZrO2 has 3.45 J/m² by its heat of solution (Radha et al., 2009), and 1.93 by that of adsorbing water (Drazin and Castro, 2015). r²SCAN+rVV10's shifts of the outer atoms, against 18 from diffraction on TiO2, Al2O3, MgO and ZnO: 64% off on average (our mark is 40%), and 12 are too large in size; 16 of 18 have the right sign. This missed our marks. A search with twice the effort, from another seed, found a lower form, by over 0.02 J/m², in 0 of 40 bare films that keep their phase. The largest gain was 0.00 J/m², or 0% of their mean surface energy. The records give the forms so found, but a film with no such start may have missed as much."], "members": [{"member": "monoclinic (P2₁/c), (-101)", "note": "It has left its phase, as it was cut."}, {"member": "monoclinic (P2₁/c), (011)", "r²SCAN+rVV10": 1.733, "r²SCAN": 1.527, "PBEsol": 1.426, "LDA": 1.622, "one-shot HSE06": 1.42, "HSE06": 1.42}, {"member": "monoclinic (P2₁/c), (110)", "r²SCAN+rVV10": 1.634, "r²SCAN": 1.424, "PBEsol": 1.309, "LDA": 1.506, "one-shot HSE06": 1.309, "HSE06": 1.307}, {"member": "polar orthorhombic (Pca2₁), (011)", "note": "It has left its phase, as it was cut."}, {"member": "polar orthorhombic (Pca2₁), (101)", "note": "A film that we count as having left this phase is 0.19 J/m² lower in r²SCAN+rVV10. Its faces have over 11 μC/cm² of uncancelled charge. Any faces with which it leaves its phase are passed over, so its faces needn't be those that it has at other thicknesses."}, {"member": "polar orthorhombic (Pca2₁), (110)", "note": "A film that we count as having left this phase is 0.07 J/m² lower in r²SCAN+rVV10.", "r²SCAN+rVV10": 1.803, "r²SCAN": 1.579, "PBEsol": 1.45, "LDA": 1.646, "one-shot HSE06": 1.455, "HSE06": 1.453}, {"member": "tetragonal (P4₂/nmc), (100)", "note": "It has left its phase, as it was cut."}, {"member": "tetragonal (P4₂/nmc), (112)", "note": "It has left its phase, as it was cut."}], "agreement": {"margin": 0.02, "all methods": {"on_each_member's_sign": {"agree": 3, "disagree": 0}, "on_each_pair's_order": {"agree": 3, "disagree": 0}}, "r²SCAN against r²SCAN+rVV10": {"on_each_member's_sign": {"agree": 3, "disagree": 0}, "on_each_pair's_order": {"agree": 3, "disagree": 0}, "mean_difference": -0.213, "mean_absolute_difference_as_percent_of_the_mean_size": 12.4, "mean_absolute_difference_in_changes_between_members_as_percent_of_their_mean_size": 10.7}, "PBEsol against r²SCAN+rVV10": {"on_each_member's_sign": {"agree": 3, "disagree": 0}, "on_each_pair's_order": {"agree": 3, "disagree": 0}, "mean_difference": -0.328, "mean_absolute_difference_as_percent_of_the_mean_size": 19.1, "mean_absolute_difference_in_changes_between_members_as_percent_of_their_mean_size": 27.2}, "LDA against r²SCAN+rVV10": {"on_each_member's_sign": {"agree": 3, "disagree": 0}, "on_each_pair's_order": {"agree": 3, "disagree": 0}, "mean_difference": -0.132, "mean_absolute_difference_as_percent_of_the_mean_size": 7.7, "mean_absolute_difference_in_changes_between_members_as_percent_of_their_mean_size": 27.2}, "one-shot HSE06 against r²SCAN+rVV10": {"on_each_member's_sign": {"agree": 3, "disagree": 0}, "on_each_pair's_order": {"agree": 3, "disagree": 0}, "mean_difference": -0.329, "mean_absolute_difference_as_percent_of_the_mean_size": 19.1, "mean_absolute_difference_in_changes_between_members_as_percent_of_their_mean_size": 20.7}, "HSE06 against r²SCAN+rVV10": {"on_each_member's_sign": {"agree": 3, "disagree": 0}, "on_each_pair's_order": {"agree": 3, "disagree": 0}, "mean_difference": -0.33, "mean_absolute_difference_as_percent_of_the_mean_size": 19.1, "mean_absolute_difference_in_changes_between_members_as_percent_of_their_mean_size": 21.9}}}, {"quantity": "the film's energy over the compound's usual crystal, in meV per cation", "methods_and_checks": ["Single points, in VASP unless another code is named, on r²SCAN+rVV10 structures that the learned potential PET-MAD searched, at 0 K with static nuclei. One-shot HSE06 is HSE06's energy and levels on r²SCAN+rVV10's orbitals, without self-consistency. r²SCAN+rVV10's bare surface energies, as means over Wulff shapes, against 17 measured on oxides, nearly all by calorimetry on powders: 28% off on average (our mark is 25%), and 7 are too large in size; the changes between them are 79% off (mark 50%), and 37 of 49 go the right way. This missed our marks. The measurements disagree too: monoclinic ZrO2 has 3.45 J/m² by its heat of solution (Radha et al., 2009), and 1.93 by that of adsorbing water (Drazin and Castro, 2015). r²SCAN+rVV10's shifts of the outer atoms, against 18 from diffraction on TiO2, Al2O3, MgO and ZnO: 64% off on average (our mark is 40%), and 12 are too large in size; 16 of 18 have the right sign. This missed our marks. A search with twice the effort, from another seed, found a lower form, by over 0.02 J/m², in 0 of 40 bare films that keep their phase. The largest gain was 0.00 J/m², or 0% of their mean surface energy. The records give the forms so found, but a film with no such start may have missed as much."], "members": [{"member": "monoclinic (P2₁/c), (-101)", "note": "It has left its phase, as it was cut.", "r²SCAN+rVV10": 863.2, "r²SCAN": 759.8, "PBEsol": 689.3, "LDA": 782.7, "one-shot HSE06": 703.7, "HSE06": 702.3}, {"member": "monoclinic (P2₁/c), (011)", "r²SCAN+rVV10": 1025.8, "r²SCAN": 903.8, "PBEsol": 844.0, "LDA": 960.0, "one-shot HSE06": 840.3, "HSE06": 840.3}, {"member": "monoclinic (P2₁/c), (110)", "r²SCAN+rVV10": 982.8, "r²SCAN": 856.0, "PBEsol": 787.3, "LDA": 905.7, "one-shot HSE06": 787.0, "HSE06": 786.0}, {"member": "polar orthorhombic (Pca2₁), (011)", "note": "It has left its phase, as it was cut.", "r²SCAN+rVV10": 871.9, "r²SCAN": 749.1, "PBEsol": 689.6, "LDA": 807.9, "one-shot HSE06": 694.5, "HSE06": 692.0}, {"member": "polar orthorhombic (Pca2₁), (101)", "note": "A film that we count as having left this phase is 0.19 J/m² lower in r²SCAN+rVV10. Its faces have over 11 μC/cm² of uncancelled charge. Any faces with which it leaves its phase are passed over, so its faces needn't be those that it has at other thicknesses.", "r²SCAN+rVV10": 1174.0, "r²SCAN": 1057.5, "PBEsol": 989.1, "LDA": 1099.5, "one-shot HSE06": 999.9, "HSE06": 998.7}, {"member": "polar orthorhombic (Pca2₁), (110)", "note": "A film that we count as having left this phase is 0.07 J/m² lower in r²SCAN+rVV10.", "r²SCAN+rVV10": 1080.5, "r²SCAN": 965.8, "PBEsol": 893.2, "LDA": 994.9, "one-shot HSE06": 906.3, "HSE06": 905.4}, {"member": "tetragonal (P4₂/nmc), (100)", "note": "It has left its phase, as it was cut.", "r²SCAN+rVV10": 901.5, "r²SCAN": 781.0, "PBEsol": 716.3, "LDA": 828.5, "one-shot HSE06": 724.4, "HSE06": 722.1}, {"member": "tetragonal (P4₂/nmc), (112)", "note": "It has left its phase, as it was cut.", "r²SCAN+rVV10": 1017.4, "r²SCAN": 899.8, "PBEsol": 824.2, "LDA": 928.6, "one-shot HSE06": 844.5, "HSE06": 842.0}], "agreement": {"margin": 3.0, "all methods": {"on_each_member's_sign": {"agree": 8, "disagree": 0}, "on_each_pair's_order": {"agree": 26, "disagree": 2}}, "r²SCAN against r²SCAN+rVV10": {"on_each_member's_sign": {"agree": 8, "disagree": 0}, "on_each_pair's_order": {"agree": 27, "disagree": 1}, "mean_difference": -118.0, "mean_absolute_difference_as_percent_of_the_mean_size": 11.9, "mean_absolute_difference_in_changes_between_members_as_percent_of_their_mean_size": 6.2}, "PBEsol against r²SCAN+rVV10": {"on_each_member's_sign": {"agree": 8, "disagree": 0}, "on_each_pair's_order": {"agree": 27, "disagree": 0, "too_close_to_tell": 1}, "mean_difference": -186.0, "mean_absolute_difference_as_percent_of_the_mean_size": 18.7, "mean_absolute_difference_in_changes_between_members_as_percent_of_their_mean_size": 6.2}, "LDA against r²SCAN+rVV10": {"on_each_member's_sign": {"agree": 8, "disagree": 0}, "on_each_pair's_order": {"agree": 28, "disagree": 0}, "mean_difference": -76.2, "mean_absolute_difference_as_percent_of_the_mean_size": 7.7, "mean_absolute_difference_in_changes_between_members_as_percent_of_their_mean_size": 8.2}, "one-shot HSE06 against r²SCAN+rVV10": {"on_each_member's_sign": {"agree": 8, "disagree": 0}, "on_each_pair's_order": {"agree": 26, "disagree": 2}, "mean_difference": -177.0, "mean_absolute_difference_as_percent_of_the_mean_size": 17.9, "mean_absolute_difference_in_changes_between_members_as_percent_of_their_mean_size": 9.1}, "HSE06 against r²SCAN+rVV10": {"on_each_member's_sign": {"agree": 8, "disagree": 0}, "on_each_pair's_order": {"agree": 26, "disagree": 1, "too_close_to_tell": 1}, "mean_difference": -179.0, "mean_absolute_difference_as_percent_of_the_mean_size": 18.0, "mean_absolute_difference_in_changes_between_members_as_percent_of_their_mean_size": 8.9}}}, {"quantity": "the film's gap, in eV", "methods_and_checks": ["Single points, in VASP unless another code is named, on r²SCAN+rVV10 structures that the learned potential PET-MAD searched, at 0 K with static nuclei. One-shot HSE06 is HSE06's energy and levels on r²SCAN+rVV10's orbitals, without self-consistency. The crystals' ionisation energies in HSE06, one-shot or self-consistent, against 9 from photoemission on oxides and GaN: 7% off on average (our mark is 10%), and 3 are too large in size; the changes between them are 71% off (mark 50%), and 24 of 27 go the right way. This missed our marks. A search with twice the effort, from another seed, found a lower form, by over 0.02 J/m², in 0 of 40 bare films that keep their phase. The largest gain was 0.00 J/m², or 0% of their mean surface energy. The records give the forms so found, but a film with no such start may have missed as much. One-shot gaps are wider than self-consistent ones by 10% in TiO2, 32% in CeO2, and within 5% of them in our other compounds that had both."], "members": [{"member": "monoclinic (P2₁/c), (-101)", "note": "It has left its phase, as it was cut.", "r²SCAN+rVV10": 4.28, "one-shot HSE06": 5.45, "HSE06": 5.35}, {"member": "monoclinic (P2₁/c), (011)", "r²SCAN+rVV10": 4.25, "one-shot HSE06": 5.44, "HSE06": 5.33}, {"member": "monoclinic (P2₁/c), (110)", "r²SCAN+rVV10": 4.24, "one-shot HSE06": 5.41, "HSE06": 5.28}, {"member": "polar orthorhombic (Pca2₁), (011)", "note": "It has left its phase, as it was cut.", "r²SCAN+rVV10": 4.1, "one-shot HSE06": 5.28, "HSE06": 5.19}, {"member": "polar orthorhombic (Pca2₁), (101)", "note": "A film that we count as having left this phase is 0.19 J/m² lower in r²SCAN+rVV10. Its faces have over 11 μC/cm² of uncancelled charge. Any faces with which it leaves its phase are passed over, so its faces needn't be those that it has at other thicknesses.", "r²SCAN+rVV10": 3.3, "one-shot HSE06": 4.46, "HSE06": 4.27}, {"member": "polar orthorhombic (Pca2₁), (110)", "note": "A film that we count as having left this phase is 0.07 J/m² lower in r²SCAN+rVV10.", "r²SCAN+rVV10": 4.09, "one-shot HSE06": 5.27, "HSE06": 5.17}, {"member": "tetragonal (P4₂/nmc), (100)", "note": "It has left its phase, as it was cut.", "r²SCAN+rVV10": 3.99, "one-shot HSE06": 5.17, "HSE06": 5.08}, {"member": "tetragonal (P4₂/nmc), (112)", "note": "It has left its phase, as it was cut.", "r²SCAN+rVV10": 3.75, "one-shot HSE06": 4.93, "HSE06": 4.83}], "agreement": {"margin": 0.05, "all methods": {"on_each_member's_sign": {"agree": 8, "disagree": 0}, "on_each_pair's_order": {"agree": 24, "disagree": 0, "too_close_to_tell": 4}}, "one-shot HSE06 against r²SCAN+rVV10": {"on_each_member's_sign": {"agree": 8, "disagree": 0}, "on_each_pair's_order": {"agree": 24, "disagree": 0, "too_close_to_tell": 4}, "mean_difference": 1.18, "mean_absolute_difference_as_percent_of_the_mean_size": 29.4, "mean_absolute_difference_in_changes_between_members_as_percent_of_their_mean_size": 2.9}, "HSE06 against r²SCAN+rVV10": {"on_each_member's_sign": {"agree": 8, "disagree": 0}, "on_each_pair's_order": {"agree": 24, "disagree": 0, "too_close_to_tell": 4}, "mean_difference": 1.06, "mean_absolute_difference_as_percent_of_the_mean_size": 26.6, "mean_absolute_difference_in_changes_between_members_as_percent_of_their_mean_size": 11.1}}}, {"quantity": "the crystal's ionisation energy through the film's faces, as their mean, in eV", "methods_and_checks": ["Single points, in VASP unless another code is named, on r²SCAN+rVV10 structures that the learned potential PET-MAD searched, at 0 K with static nuclei. One-shot HSE06 is HSE06's energy and levels on r²SCAN+rVV10's orbitals, without self-consistency. The crystals' ionisation energies in HSE06, one-shot or self-consistent, against 9 from photoemission on oxides and GaN: 7% off on average (our mark is 10%), and 3 are too large in size; the changes between them are 71% off (mark 50%), and 24 of 27 go the right way. This missed our marks. A search with twice the effort, from another seed, found a lower form, by over 0.02 J/m², in 0 of 40 bare films that keep their phase. The largest gain was 0.00 J/m², or 0% of their mean surface energy. The records give the forms so found, but a film with no such start may have missed as much. One-shot gaps are wider than self-consistent ones by 10% in TiO2, 32% in CeO2, and within 5% of them in our other compounds that had both."], "members": [{"member": "monoclinic (P2₁/c), (-101)", "note": "It has left its phase, as it was cut."}, {"member": "monoclinic (P2₁/c), (011)", "r²SCAN+rVV10": 6.32, "one-shot HSE06": 7.06, "HSE06": 6.98}, {"member": "monoclinic (P2₁/c), (110)", "r²SCAN+rVV10": 6.16, "one-shot HSE06": 6.89, "HSE06": 6.82}, {"member": "polar orthorhombic (Pca2₁), (011)", "note": "It has left its phase, as it was cut."}, {"member": "polar orthorhombic (Pca2₁), (101)", "note": "A film that we count as having left this phase is 0.19 J/m² lower in r²SCAN+rVV10. Its faces have over 11 μC/cm² of uncancelled charge. Any faces with which it leaves its phase are passed over, so its faces needn't be those that it has at other thicknesses."}, {"member": "polar orthorhombic (Pca2₁), (110)", "note": "A film that we count as having left this phase is 0.07 J/m² lower in r²SCAN+rVV10.", "r²SCAN+rVV10": 6.13, "one-shot HSE06": 6.88, "HSE06": 6.81}, {"member": "tetragonal (P4₂/nmc), (100)", "note": "It has left its phase, as it was cut."}, {"member": "tetragonal (P4₂/nmc), (112)", "note": "It has left its phase, as it was cut."}], "agreement": {"margin": 0.05, "all methods": {"on_each_member's_sign": {"agree": 3, "disagree": 0}, "on_each_pair's_order": {"agree": 2, "disagree": 0, "too_close_to_tell": 1}}, "one-shot HSE06 against r²SCAN+rVV10": {"on_each_member's_sign": {"agree": 3, "disagree": 0}, "on_each_pair's_order": {"agree": 2, "disagree": 0, "too_close_to_tell": 1}, "mean_difference": 0.74, "mean_absolute_difference_as_percent_of_the_mean_size": 11.9, "mean_absolute_difference_in_changes_between_members_as_percent_of_their_mean_size": 10.5}, "HSE06 against r²SCAN+rVV10": {"on_each_member's_sign": {"agree": 3, "disagree": 0}, "on_each_pair's_order": {"agree": 2, "disagree": 0, "too_close_to_tell": 1}, "mean_difference": 0.667, "mean_absolute_difference_as_percent_of_the_mean_size": 10.7, "mean_absolute_difference_in_changes_between_members_as_percent_of_their_mean_size": 10.5}}}, {"quantity": "the mean surface stress, in N/m", "methods_and_checks": ["Single points, in VASP unless another code is named, on r²SCAN+rVV10 structures that the learned potential PET-MAD searched, at 0 K with static nuclei. One-shot HSE06 is HSE06's energy and levels on r²SCAN+rVV10's orbitals, without self-consistency. It hasn't been checked against measurements. A search with twice the effort, from another seed, found a lower form, by over 0.02 J/m², in 0 of 40 bare films that keep their phase. The largest gain was 0.00 J/m², or 0% of their mean surface energy. The records give the forms so found, but a film with no such start may have missed as much."], "members": [{"member": "monoclinic (P2₁/c), (-101)", "note": "It has left its phase, as it was cut."}, {"member": "monoclinic (P2₁/c), (011)", "r²SCAN+rVV10": -0.09}, {"member": "monoclinic (P2₁/c), (110)", "r²SCAN+rVV10": -0.08}, {"member": "polar orthorhombic (Pca2₁), (011)", "note": "It has left its phase, as it was cut."}, {"member": "polar orthorhombic (Pca2₁), (101)", "note": "A film that we count as having left this phase is 0.19 J/m² lower in r²SCAN+rVV10. Its faces have over 11 μC/cm² of uncancelled charge. Any faces with which it leaves its phase are passed over, so its faces needn't be those that it has at other thicknesses."}, {"member": "polar orthorhombic (Pca2₁), (110)", "note": "A film that we count as having left this phase is 0.07 J/m² lower in r²SCAN+rVV10.", "r²SCAN+rVV10": -0.93}, {"member": "tetragonal (P4₂/nmc), (100)", "note": "It has left its phase, as it was cut."}, {"member": "tetragonal (P4₂/nmc), (112)", "note": "It has left its phase, as it was cut."}]}, {"quantity": "the vacuum's level beside the polarisation's negative face, over that beside its positive one, in eV", "methods_and_checks": ["Single points, in VASP unless another code is named, on r²SCAN+rVV10 structures that the learned potential PET-MAD searched, at 0 K with static nuclei. One-shot HSE06 is HSE06's energy and levels on r²SCAN+rVV10's orbitals, without self-consistency. It hasn't been checked against measurements. A search with twice the effort, from another seed, found a lower form, by over 0.02 J/m², in 0 of 40 bare films that keep their phase. The largest gain was 0.00 J/m², or 0% of their mean surface energy. The records give the forms so found, but a film with no such start may have missed as much."], "members": [{"member": "polar orthorhombic (Pca2₁), (011)", "note": "It has left its phase, as it was cut.", "r²SCAN+rVV10": 0.0, "r²SCAN": 0.0, "PBEsol": 0.0, "LDA": 0.0}, {"member": "polar orthorhombic (Pca2₁), (101)", "note": "A film that we count as having left this phase is 0.19 J/m² lower in r²SCAN+rVV10. Its faces have over 11 μC/cm² of uncancelled charge. Any faces with which it leaves its phase are passed over, so its faces needn't be those that it has at other thicknesses.", "r²SCAN+rVV10": 0.98, "r²SCAN": 0.99, "PBEsol": 0.91, "LDA": 0.91}], "agreement": {"margin": 0.05, "all methods": {"on_each_member's_sign": {"agree": 1, "disagree": 0, "too_close_to_tell": 1}, "on_each_pair's_order": {"agree": 1, "disagree": 0}}, "r²SCAN against r²SCAN+rVV10": {"on_each_member's_sign": {"agree": 1, "disagree": 0, "too_close_to_tell": 1}, "on_each_pair's_order": {"agree": 1, "disagree": 0}, "mean_difference": 0.005, "mean_absolute_difference_as_percent_of_the_mean_size": 1.0, "mean_absolute_difference_in_changes_between_members_as_percent_of_their_mean_size": 1.0}, "PBEsol against r²SCAN+rVV10": {"on_each_member's_sign": {"agree": 1, "disagree": 0, "too_close_to_tell": 1}, "on_each_pair's_order": {"agree": 1, "disagree": 0}, "mean_difference": -0.035, "mean_absolute_difference_as_percent_of_the_mean_size": 7.1, "mean_absolute_difference_in_changes_between_members_as_percent_of_their_mean_size": 7.1}, "LDA against r²SCAN+rVV10": {"on_each_member's_sign": {"agree": 1, "disagree": 0, "too_close_to_tell": 1}, "on_each_pair's_order": {"agree": 1, "disagree": 0}, "mean_difference": -0.035, "mean_absolute_difference_as_percent_of_the_mean_size": 7.1, "mean_absolute_difference_in_changes_between_members_as_percent_of_their_mean_size": 7.1}}}, {"quantity": "the polar shift in the film's middle, as a percentage of the crystal's", "methods_and_checks": ["Single points, in VASP unless another code is named, on r²SCAN+rVV10 structures that the learned potential PET-MAD searched, at 0 K with static nuclei. One-shot HSE06 is HSE06's energy and levels on r²SCAN+rVV10's orbitals, without self-consistency. It hasn't been checked against measurements. A search with twice the effort, from another seed, found a lower form, by over 0.02 J/m², in 0 of 40 bare films that keep their phase. The largest gain was 0.00 J/m², or 0% of their mean surface energy. The records give the forms so found, but a film with no such start may have missed as much."], "members": [{"member": "polar orthorhombic (Pca2₁), (011)", "note": "It has left its phase, as it was cut."}, {"member": "polar orthorhombic (Pca2₁), (101)", "note": "A film that we count as having left this phase is 0.19 J/m² lower in r²SCAN+rVV10. Its faces have over 11 μC/cm² of uncancelled charge. Any faces with which it leaves its phase are passed over, so its faces needn't be those that it has at other thicknesses.", "r²SCAN+rVV10": 60.0}, {"member": "polar orthorhombic (Pca2₁), (110)", "note": "A film that we count as having left this phase is 0.07 J/m² lower in r²SCAN+rVV10.", "r²SCAN+rVV10": 87.0}]}]}